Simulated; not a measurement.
{"material": "amorphous Li₃₅Al₃₄Si₃₁ oxide", "family": "silicate glasses and oxynitrides", "design": {"base": "Al", "second": "Si", "second_percent": 31, "third": "Li", "third_percent": 35, "fourth": null, "fourth_percent": 0, "nitrogen": 0}, "nominal_atomic_percent": {"Al": 14.75, "Li": 15.18, "O": 56.62, "Si": 13.45}, "method": "One cell of this glass, which learned potentials quenched from the melt and DFT then relaxed. One cell's values scatter about the glass's. Springs kept the hot anions from pairing. So fast a quench leaves more disorder than a real glass has, and the composition may really crystallise or unmix. VASP then calculated the cells in r²SCAN+rVV10 at one k-point, without spin. A cell counts as relaxed if no force is over 0.15 eV/Å. A learned potential proposes how the ions follow a strain or a field, and directions in which it slides are pinned. That can leave one cell's modulus a fifth too high. The moduli are Voigt's averages, an upper bound. Neighbours are counted within 1.32 times the cation's usual distance to its three nearest anions, and their means are over the cations. The mean bond length averages each kind of bond's median. The formation energy is from the elements' crystals and molecules, whose runs had their own cutoff and k-meshes, with no correction. The electrons' responses are plain r²SCAN's. The spectrum is of independent electrons on a finer mesh, with the empty bands raised by HSE06's shift. Tauc's line is fitted where α is 30,000 to 200,000 per cm, and no gap is given where it ends well below the cells' lowest transitions. The index is at 633 nm, from ε∞ in a finite field, with that spectrum's dispersion.", "check_against_measurements": {"summary": "Against measurements on dense films and bulk glasses of oxides and oxynitrides, this method's mean error, and its root-mean-square error in a change, were: density 1% low and 5% (45 cases); Young's modulus 18% low and 21% (29 cases); index 1% high and 3% (34 cases); dielectric constant κ 3% low and 37% (76 cases); Tauc gap 13% low and 23% (31 cases, and 1 with no value). Over amorphous materials of all sorts, they were 1% high and 2% for 50 bond lengths, and 1% high and 13% for 53 coordination numbers. No formation energy or thermal conductivity was compared.", "properties": {"density": {"bar": "met", "least_change_taken_as_resolved": "12%"}, "Young's modulus": {"bar": "missed, with an error in a change of 21% (23% among films), against a bar of 11% and 64% for predicting no change", "least_change_taken_as_resolved": "26%"}, "refractive index": {"bar": "missed, with an error in a change of 4.1% among films, against a bar of 3.5% and 19% for predicting no change", "least_change_taken_as_resolved": "7%"}, "dielectric constant κ": {"bar": "missed, with an error in a change of 37% (45% among films), against a bar of 15% and 90% for predicting no change", "least_change_taken_as_resolved": "45%"}, "Tauc gap": {"bar": "missed, with an error in a change of 23%, against a bar of 9% and 39% for predicting no change", "least_change_taken_as_resolved": "26%"}, "mean bond length": {"bar": "missed, with an error in a change of 2.7% among films, against a bar of 2% and 22% for predicting no change", "least_change_taken_as_resolved": "4%"}, "mean coordination number": {"bar": "missed, with an error in a change of 13% (15% among films), against a bar of 10% and 69% for predicting no change", "least_change_taken_as_resolved": "17%"}}}, "atoms_in_the_cell": {"Al": 15, "Li": 15, "O": 56, "Si": 13}, "density_g_per_cm3": 2.408, "youngs_modulus_gpa": 81.64, "mean_coordination": 4.047, "mean_bond_length_angstrom": 1.816, "formation_energy_ev_per_atom": -2.93, "static_dielectric_constant": 6.717, "refractive_index": 1.545, "tauc_gap_ev": 6.098, "bulk_modulus_gpa": 62.25, "shear_modulus_gpa": 31.855, "electronic_dielectric_constant": 2.355, "hse06_gap_between_levels_at_gamma_ev": 5.59, "failures": [], "structure_from_the_learned_potential": {"cubic_cell_side_angstrom": 10.696, "positions_angstrom": {"Al": [[6.051, 1.211, 8.052], [5.591, 2.264, 2.769], [10.439, 2.81, 9.277], [4.21, 6.957, 3.074], [5.857, 6.72, 8.637], [7.119, 4.14, 7.047], [10.596, 10.655, 3.686], [2.413, 1.109, 2.087], [8.711, 7.496, 0.561], [4.976, 9.887, 2.919], [4.417, 0.189, 5.2], [1.919, 6.272, 1.49], [10.366, 0.792, 0.705], [3.172, 4.146, 3.121], [0.111, 10.586, 8.492]], "Li": [[8.9, 2.387, 7.204], [1.978, 9.632, 0.124], [10.456, 5.565, 8.747], [8.377, 3.59, 3.835], [3.409, 0.824, 8.084], [7.69, 5.419, 1.929], [1.743, 6.487, 4.686], [4.485, 3.025, 6.476], [9.442, 10.162, 6.131], [0.485, 7.845, 6.936], [8.672, 3.029, 1.187], [9.0, 7.809, 8.149], [0.565, 3.585, 1.614], [5.473, 4.546, 0.284], [4.654, 7.786, 5.659]], "O": [[2.609, 5.945, 9.031], [5.213, 6.623, 10.304], [5.047, 9.361, 4.608], [10.043, 1.464, 8.27], [6.986, 8.021, 8.395], [4.761, 1.568, 9.234], [5.182, 2.519, 1.08], [4.877, 3.731, 3.57], [0.65, 0.725, 2.241], [4.858, 8.169, 1.966], [3.03, 10.091, 2.454], [1.022, 5.824, 2.889], [3.106, 4.476, 7.048], [5.807, 4.331, 5.927], [0.181, 0.622, 5.316], [8.591, 4.235, 6.1], [0.651, 9.102, 3.515], [8.723, 0.736, 1.261], [1.918, 8.029, 1.331], [2.169, 2.334, 6.054], [10.118, 9.276, 7.589], [4.904, 0.984, 6.683], [7.08, 10.642, 8.616], [1.672, 0.279, 7.623], [4.66, 0.996, 3.559], [10.435, 2.488, 0.279], [2.857, 7.774, 3.769], [9.569, 6.902, 1.952], [5.872, 9.148, 10.463], [3.576, 3.686, 10.189], [8.972, 6.32, 9.938], [3.002, 1.114, 0.41], [7.118, 7.187, 1.231], [2.492, 4.599, 4.634], [7.314, 2.03, 3.034], [9.18, 4.002, 8.915], [5.052, 6.301, 4.404], [7.421, 4.366, 0.295], [9.602, 4.28, 2.514], [2.7, 10.662, 5.231], [8.854, 10.632, 3.747], [9.862, 6.403, 7.176], [1.204, 3.688, 8.882], [0.425, 4.32, 6.191], [4.6, 6.709, 7.441], [6.935, 5.25, 8.48], [1.422, 5.06, 0.367], [0.431, 10.441, 10.227], [7.044, 2.533, 7.605], [8.514, 8.958, 10.293], [2.377, 2.802, 2.455], [6.545, 10.317, 2.293], [9.841, 6.041, 4.563], [3.516, 5.629, 2.111], [7.161, 4.924, 3.598], [2.103, 6.921, 6.544]], "Si": [[9.817, 5.315, 6.021], [2.233, 4.529, 9.767], [5.827, 4.879, 4.402], [7.851, 0.506, 2.592], [2.039, 8.785, 2.811], [8.128, 4.948, 9.694], [1.964, 3.932, 5.988], [1.616, 0.769, 6.073], [3.087, 6.099, 7.464], [5.762, 7.78, 0.633], [4.13, 2.158, 10.597], [7.168, 9.286, 9.438], [10.102, 5.749, 2.957]]}}, "structure_relaxed_by_dft": {"cubic_cell_side_angstrom": 10.687, "positions_angstrom": {"Al": [[6.045, 1.204, 8.043], [5.574, 2.269, 2.767], [10.436, 2.809, 9.264], [4.204, 6.968, 3.078], [5.858, 6.711, 8.631], [7.11, 4.138, 7.037], [10.578, 10.659, 3.689], [2.405, 1.111, 2.08], [8.706, 7.487, 0.571], [4.971, 9.879, 2.905], [4.408, 0.178, 5.189], [1.918, 6.274, 1.481], [10.36, 0.794, 0.702], [3.164, 4.154, 3.112], [0.106, 10.571, 8.484]], "Li": [[8.885, 2.384, 7.2], [2.015, 9.646, 0.124], [10.461, 5.562, 8.764], [8.372, 3.561, 3.843], [3.417, 0.777, 8.086], [7.687, 5.422, 1.933], [1.727, 6.476, 4.681], [4.48, 3.013, 6.492], [9.385, 10.165, 6.116], [0.478, 7.847, 6.913], [8.658, 3.007, 1.191], [8.99, 7.797, 8.133], [0.58, 3.576, 1.617], [5.445, 4.559, 0.308], [4.702, 7.783, 5.665]], "O": [[2.622, 5.951, 9.019], [5.209, 6.622, 10.293], [5.04, 9.343, 4.59], [10.037, 1.462, 8.261], [6.986, 8.014, 8.397], [4.761, 1.573, 9.221], [5.171, 2.52, 1.081], [4.869, 3.738, 3.561], [0.645, 0.734, 2.244], [4.842, 8.174, 1.959], [3.019, 10.087, 2.446], [1.032, 5.794, 2.878], [3.118, 4.475, 7.044], [5.799, 4.33, 5.923], [0.175, 0.634, 5.318], [8.585, 4.227, 6.099], [0.631, 9.104, 3.511], [8.716, 0.756, 1.256], [1.896, 8.027, 1.325], [2.187, 2.323, 6.063], [10.094, 9.272, 7.573], [4.9, 0.952, 6.681], [7.085, 10.64, 8.609], [1.671, 0.263, 7.623], [4.652, 0.994, 3.558], [10.446, 2.486, 0.273], [2.835, 7.763, 3.758], [9.552, 6.873, 1.961], [5.862, 9.154, 10.449], [3.573, 3.688, 10.176], [8.967, 6.314, 9.938], [2.99, 1.11, 0.401], [7.108, 7.19, 1.233], [2.496, 4.59, 4.631], [7.295, 2.034, 3.03], [9.173, 3.993, 8.905], [5.052, 6.304, 4.399], [7.408, 4.359, 0.298], [9.598, 4.249, 2.521], [2.69, 10.643, 5.217], [8.835, 10.639, 3.749], [9.861, 6.39, 7.18], [1.203, 3.696, 8.861], [0.43, 4.295, 6.189], [4.605, 6.719, 7.43], [6.935, 5.247, 8.47], [1.415, 5.068, 0.356], [0.431, 10.428, 10.22], [7.028, 2.529, 7.589], [8.511, 8.955, 10.3], [2.38, 2.805, 2.438], [6.536, 10.307, 2.275], [9.856, 6.02, 4.565], [3.519, 5.638, 2.108], [7.164, 4.92, 3.604], [2.098, 6.913, 6.531]], "Si": [[9.82, 5.297, 6.026], [2.234, 4.535, 9.751], [5.82, 4.875, 4.397], [7.836, 0.512, 2.584], [2.022, 8.786, 2.807], [8.12, 4.939, 9.686], [1.973, 3.922, 5.987], [1.615, 0.763, 6.073], [3.095, 6.1, 7.45], [5.752, 7.786, 0.632], [4.122, 2.158, 10.584], [7.171, 9.286, 9.437], [10.101, 5.721, 2.961]]}}, "run_times": ["melt and quench on the learned potential PET-MAD-S 1.6 (with VASP's single points, to correct its pressure), 6 runs (99 to 102 atoms): 5,829 to 6,080 s each on 4 vCPUs (Intel Xeon).", "r²SCAN+rVV10 relaxation in VASP, 6 runs (99 to 102 atoms): 238 to 414 s each on 16 vCPUs (AMD EPYC).", "r²SCAN response to a field in VASP, 4 runs (99 to 102 atoms): 467 to 572 s each on 16 vCPUs (AMD EPYC, Intel Xeon).", "r²SCAN+rVV10 force constants in VASP, 4 runs (99 to 102 atoms): 335 to 556 s each on 16 vCPUs (AMD EPYC, Intel Xeon).", "r²SCAN+rVV10 elastic constants in VASP, 6 runs (99 to 102 atoms): 578 to 1,043 s each on 16 vCPUs (AMD EPYC, Intel Xeon).", "HSE06 levels in VASP, 4 runs (99 to 102 atoms): 109 to 127 s each on 16 vCPUs (AMD EPYC).", "r²SCAN optical spectrum in VASP, 4 runs (99 to 102 atoms): 316 to 548 s each on 16 vCPUs (AMD EPYC, Intel Xeon)."]}